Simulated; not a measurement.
{"formula": "Sr2IrN2", "space_group": "I4/mmm", "property": "orbital make-up of the electronic states", "method": {"name": "r²SCAN, with Löwdin's projections of the states", "program": "our DFT code", "known_error": "In our tests on 61 crystals, our DFT code and VASP agreed within 0.05 eV on a centre and 1 point on a share nine times in ten, but another choice of orbitals often changes a share by 10 to 60% of itself, and typically moves a centre by 0.1 eV, or by 0.3 for an early metal's d and 0.7 for a metal's p."}, "notes": ["Our DFT code projects the states on free atoms' orbitals, made orthogonal by Löwdin's method, and our own script averages over energy, so counts and shares are approximate.", "A shell's centre is the mean energy of the middle 80% of its filled states, over all its element's atoms, and its marks are the means around their 10% and 90% points. Its count includes its share of the bonds, so a formally empty shell has one too.", "What a shell has below the lowest energy that is counted, as in the 2s bands of N, O and F, is left out, so its count can be short.", "Energies are from the Fermi level, and states are counted down to −12 eV. A shell may have gaps between its marks, so its centre is a mean and needn't be a level. Weight in a distant band can pull a mark far out, and the centre too.", "Densities of states are of both spins, and are converged to about 5%, except beside narrow peaks and in dips. Those at the Fermi level are averaged over about 0.1 eV, so beside a steep edge they take in its tail.", "The rest of the states lies in shells that aren't named, such as most elements' outer s, or in no orbital, as between the atoms. Most metals' empty p shells aren't projected on, so their neighbours' counts and shares take in part of that weight.", "The empty d shell of Sr is projected on for the shares, and not for the counts.", "The d shell of Sr is wide enough to take in part of the neighbours' states, so its weight at the Fermi level can be too high.", "These states are calculated without spin–orbit coupling, which would split Ir 5d."], "caution": "The crystal's structure or ground state is in some doubt; see the notes after the results.", "structure": {"cell": {"a": 3.904, "c": 12.531}, "sites": [["Sr", "4e", 0, 0, 0.3556], ["Ir", "2a", 0, 0, 0], ["N", "4e", 0, 0, 0.1474]], "relaxed_in": "r²SCAN", "starting_structure": "a calculated one, made by putting other elements into a structure from the Materials Project or the Crystallography Open Database and relaxing it with the learned potential PET-OMat"}, "values": {"filled_shells": {"Ir 5d": {"electrons_per_atom": 7.4, "centre_eV": -3.45, "lower_mark_eV": -5.6, "upper_mark_eV": -1.4}, "N 2p": {"electrons_per_atom": 4.4, "centre_eV": -3.71, "lower_mark_eV": -5.8, "upper_mark_eV": -2.1}}, "states_at_the_fermi_level_per_eV_per_atom": 0.47, "mean_states_per_eV_per_atom_in_ranges_from_the_fermi_level": {"−1.5 to 0 eV": 0.17, "−0.3 to 0 eV": 0.56, "0 to 0.3 eV": 0.52, "0 to 1.5 eV": 0.48}, "shares_at_the_fermi_level_percent": {"Ir 5d": 41, "N 2p": 33, "Sr 4d": 21, "the rest": 4}, "states_at_the_fermi_level_per_eV_per_atom_of_its_element": {"Sr 4d": 0.25, "Ir 5d": 0.97, "N 2p": 0.4}}, "ground_state": {"method": "r²SCAN", "program": "our DFT code", "energy_above_hull_meV_per_atom": 0, "magnetic_order": "antiferromagnetic"}, "notes_on_the_results": {"notes": ["Within 1.5 eV of the Fermi level the density of states, per eV and atom and averaged over about 0.1 eV, is highest (0.78) at +0.35 eV. It stays above half of that from −0.28 to +0.93 eV. Unaveraged, it is under 0.002, as in a gap or a very light band, from about −1.18 to −0.53 eV.", "The remaining notes are on the crystal's structure and ground state.", "DFT often gives a metal weak moments that the real one lacks, so this one's may not be real."]}, "run_times": {"this_property": ["Our DFT code, r²SCAN single point with density of states, 2 runs (10 atoms, 243 k-points, 1,734-point k-mesh for the density of states, spin-polarised): 18 to 20 s each on 16 vCPUs (AMD EPYC).", "Of these, the runs added for the analysis of the shells (methods run: r²SCAN) used 4.8 vCPU-minutes.", "Of these, the runs added for the analysis of the Fermi level (methods run: r²SCAN) used 5.3 vCPU-minutes.", "A calculation may also rest on runs that weren't added for it."]}}